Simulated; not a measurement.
{"formula": "Sc3Ru3GeAs2", "space_group": "P-62m", "property": "optical response and colour of a metal", "method": {"name": "r²SCAN", "program": "dft", "known_error": "In our tests on 21 metals, its reflectance near 633 nm missed the measured one by 4 percentage points in the median, but by 19 to 28 in copper, TiN and AuAl₂, and in an earlier test by 38 in VN."}, "notes": ["The spectrum is that of independent particles, without local fields or spin–orbit coupling. The free electrons' damping isn't calculated, but taken as 0.1 eV. The transitions between bands are smeared by 0.1 eV, and their lifetimes, which would smooth peaks and dips, are left out.", "A reflectance is a flat surface's at normal incidence, and the colour is that of its mirror reflection in daylight. They and ε are means over polarisations. The film is free-standing and has that mean ε, and the sunlight is AM1.5G. The sphere is far smaller than the wavelength, and a value for a range is a mean over photon energy. The dip is the lowest clear local minimum from 390 to 750 nm, and its place is only rough.", "The lowest plasmon is taken as the first energy at which ε₁ rises through zero with an ε₂ under 2, or under 5 if that zero is sharp. The strongest peak of energy loss can lie far higher. Over 8 eV ε₁ often grazes zero, so the plasmon can be many eV wide, and another zero could have counted. Its energy hasn't been tested against measurement."], "caution": "Some of these results are doubtful; see the notes after them.", "structure": {"cell": {"a": 6.745, "c": 3.688}, "sites": [["Sc", "3f", 0.4081, 0, 0], ["Ru", "3g", 0.754, 0, 0.5], ["Ge", "1a", 0, 0, 0], ["As", "2d", "1/3", "2/3", 0.5]], "relaxed_in": "r²SCAN", "starting_structure": "a calculated one from the Open Quantum Materials Database"}, "values": {"unscreened_plasma_energy_of_free_electrons_eV": 3.71, "least_unscreened_plasma_energy_over_polarisations_eV": 1.19, "polarisation_of_plasmon_and_onset": "along c", "lowest_plasmon_eV": 20.33, "interband_onset_eV": null, "reflectance_percent": {"450 nm": 48, "550 nm": 45, "633 nm": 49, "650 nm": 50}, "permittivity_at_633_nm": {"ε1": 6.2, "ε2": 20}, "dip_in_reflectance": {"wavelength_nm": 560, "reflectance_percent": 45}, "interband_ε2": {"0.5 eV": 6.6, "0.75 eV": 9.1, "1 eV": 9.6, "1.25 eV": 13, "1.5 eV": 20, "2 eV": 19, "3 eV": 20, "5 eV": 7.4}, "colour_CIELAB": {"L*": 74, "a*": 1, "b*": -2, "C*": 2}, "sunlight_absorbed_by_an_opaque_piece_percent": 47, "daylight_through_a_10_nm_film_percent": 25, "width_of_hyperbolic_range_eV": 1.02, "absorption_of_a_small_sphere_in_water_um2_per_um3": {"400 to 700 nm": 11, "700 to 1350 nm": 5.0}, "mean_interband_ε2_from_800_to_2500_nm": 12}, "ground_state": {"method": "r²SCAN", "program": "dft", "energy_above_hull_meV_per_atom": 0, "magnetic_order": "none"}, "notes_on_the_results": {"notes": ["The free electrons' plasma energy is 3.71 eV (1.2 across c and 6.2 along c). The plasmon is given for light polarised along c, where the crystal conducts best. That polarisation's ε₁ first rises through zero at 1.54 eV, but with an ε₂ of 7.7 that is too damped to count as a plasmon. The lowest zero that is sharp, or has little loss, is the plasmon at 20.33 eV.", "Up to 8 eV, the mean ε₂ of the transitions between bands has local peaks of 24 at 1.8 eV, 20 at 3.1 eV and 9.5 at 5.5 eV. For light polarised along c, the ε₂ of the transitions between bands is already over 1 at 0.3 eV, the lowest energy that is looked at, so no onset is given. A clear window, in which it stays under 1 just above the plasmon, is looked for only where the plasmon lies under 5 eV.", "At 633 nm, depending on the polarisation, it reflects 52% across c and 42% along c, a contrast of 10 points.", "Between 0.5 and 5 eV, a small sphere of it in water absorbs with its most prominent peak at 4.96 eV, where its cross-section for each volume is 62 μm² per μm³ and ε is −1.1 + 7.5i for the polarisation that absorbs most. The sphere's plasmon needs ε₁ near −3.5 and a small ε₂.", "From 0.3 eV, the lowest energy that is looked at, to 1.32 eV the crystal is hyperbolic: ε₁ is negative for one polarisation and positive for another, and in both larger in size than ε₂. The loss matters least at 0.53 eV, where ε is 27 + 7.0i across c and −116 + 33i along c. Its upper end is set by the negative ε₁, and just beyond it ε is −7.5 + 7.8i along c.", "Its free electrons move almost only along one direction. Such a metal often opens a gap by a Peierls distortion, which needs a larger cell or less symmetry than the relaxation allows."]}, "run_times": {"this_property": ["r²SCAN single point with independent-particle optics (9 atoms, 588 k-points, 74 empty bands, k·p interpolation between the k-points): 63 min on 4 vCPUs (AMD EPYC)."]}}